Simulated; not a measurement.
{"material": "amorphous SiO₂/largely crystalline HfO₂ with an oxide layer of 75% Gd and 25% Lu", "family": "dipole layers between amorphous silica and largely crystalline hafnia", "design": {"dopant": "Gd", "codopant": "Lu", "share": 25}, "added_cations_1e14_per_cm2": {"Gd": 5.44, "Lu": 1.81}, "method": "Learned potentials made this structure. NEP89 quenched the two films, and PET-MAD relaxed them, and then, with every mass set to 25 u, melted the middle of the stack at 5000 K, held it at 3200 K for 4.5 ps, cooled it to 1400 K in 9 ps and then to 100 K, and relaxed it. r²SCAN in VASP at 420 eV (PAW, Γ point, dipole correction) then relaxed it for up to 12 steps, towards 0.12 eV/Å. Atoms tagged 0 stayed where the potentials put them, and those tagged 2 moved as one body. A threshold shift is the vacuum step of a blank, which is the same stack with a layer of HfO₂, less this stack's. The learned potential is poor for open 4f shells, so it melted Y in place of Gd, and only the DFT relaxation tells the two apart. There Gd is trivalent, with its 4f electrons held in the core, so their levels are left out of the gap. Our DFT code has no PAW file of Eu, Gd or Yb with 4f in the core, so VASP calculated these cells. The undoped ones are our DFT code's.", "check_against_measurements": "This method missed its check: for six elements, differences between mean shifts were 0.32 V off, where 0.25 was allowed and predicting no change gives 0.44. That supports a large change's direction, and not its size. The other quantities are unchecked. Measured with Gd alone, in other stacks: about −0.35 V from a cap of unknown dose, though +0.11 V without the gate's silicon overlayer (Caraveo-Frescas et al., Applied Physics Letters, 2012). No measured shift was compared for Lu.", "limits": "There is no silicon channel, gate metal or fixed charge, and the layer was put at the interface by hand. The potentials have no explicit long-range electrostatics. PET-MAD's energies favour large dipoles more than r²SCAN's do, so it probably exaggerates differences between layers. The slab's free faces can set its gap. The melt's height is fixed by an assumed volume for each oxide, which the added thickness mostly repeats.", "note": "This is one small glass. Its step scatters from glass to glass by 0.6 to 1.2 V, depending on the layer, so only the mean of many is a prediction. A state's shares are of its weight inside VASP's PAW spheres, and another division would give other shares.", "zero_of_the_shifts": "The blank only adds HfO₂ to HfO₂, which should shift nothing, yet its vacuum step lies 0.26 ± 0.05 V from that of the stack with no layer, for an unknown cause. So the zero of these shifts is unsure by about that much, and those from the blank were mostly more negative than the measured ones.", "threshold_shift_of_all_cells_V": {"mean": -0.464, "standard_error": 0.085, "cells": 128, "mean_from_the_stack_with_no_layer": -0.2}, "r2SCAN": {"vacuum_step_hafnia_less_silica_eV": -0.861, "slab_gap_eV": 4.43, "highest_filled_state_shares": {"O": 0.91, "Si": 0.0, "Hf": 0.06, "Gd": 0.03, "Lu": 0.0}, "lowest_empty_state_shares": {"O": 0.14, "Si": 0.0, "Hf": 0.86, "Gd": 0.0, "Lu": 0.0}, "threshold_shift_V": 0.087, "largest_force_left_eV_per_angstrom": 0.291, "dopants": {"Gd": {"effective_coordination_number": 5.6, "oxygen_bond_angstrom": 2.303, "share_of_its_oxygens_on_Si": 0.41, "share_of_its_oxygens_on_Hf": 0.59}, "Lu": {"effective_coordination_number": 4.67, "oxygen_bond_angstrom": 2.152, "share_of_its_oxygens_on_Si": 0.7, "share_of_its_oxygens_on_Hf": 0.3}}, "Si_O_Si_bridges": 40, "oxygens_on_one_Si": 17, "O_O_bonds": 0}, "structure_from_the_learned_potentials": {"cell_angstrom": [10.5, 10.5, 29.0], "elements": "O O O O O O Si O O O O Si O Si O O O O O O Si Si O O O Si O O Si Si O O Si O O O Si Si O O O Si O Si O Si O O O O O Si Si Si O O Si Si O Si O Si O Si O O O Si O O O Si O O O Hf O O O Hf Hf Hf O O O Hf Hf O O O O O O O O O O O Hf O O Hf O Hf O Hf O O Hf Hf O O Hf O O Hf Hf Hf O O O O O Hf Hf Hf O O O O O O Hf O O O Hf Hf O O Hf Hf O O Gd Lu Gd O O Gd O Gd O Gd O Lu O Gd O O O O O O", "tags": "10001101011011010100010001101011110100110100101110011000110110110010001012112222121121221212222111111221211221212112211222212111121221121112221211111111111111111111", "positions_angstrom": [[1.084, 1.255, 12.853], [0.661, 9.747, 8.18], [6.392, 0.08, 5.915], [7.056, 6.276, 7.805], [9.123, 0.94, 11.797], [6.662, 4.5, 9.791], [3.548, 4.322, 8.427], [0.022, 9.285, 12.205], [1.014, 5.761, 5.557], [10.402, 7.479, 10.626], [7.819, 7.86, 14.022], [2.032, 4.522, 5.856], [4.251, 6.474, 11.969], [6.489, 9.67, 9.95], [0.21, 8.219, 6.062], [8.805, 2.221, 9.497], [8.786, 9.761, 6.905], [3.649, 5.276, 9.722], [6.623, 9.384, 8.329], [3.448, 2.837, 9.074], [7.683, 5.137, 8.736], [4.732, 1.435, 15.412], [4.848, 4.446, 7.457], [6.923, 8.059, 5.98], [3.56, 4.6, 5.204], [10.309, 6.252, 9.564], [5.096, 4.007, 11.706], [0.083, 6.417, 7.968], [1.641, 10.042, 9.417], [8.781, 2.547, 7.929], [7.536, 8.694, 10.674], [2.572, 4.425, 12.054], [1.247, 8.275, 11.646], [1.996, 8.701, 10.237], [0.452, 0.403, 5.802], [0.104, 4.645, 13.035], [10.4, 6.648, 6.358], [6.131, 1.59, 6.482], [0.656, 5.086, 10.365], [8.488, 4.646, 14.708], [1.228, 3.154, 5.407], [1.142, 5.18, 11.919], [7.602, 1.926, 7.042], [0.953, 1.858, 6.368], [9.775, 6.659, 17.992], [5.069, 4.354, 5.851], [8.732, 5.892, 9.76], [5.066, 9.521, 10.659], [7.506, 2.938, 11.707], [2.431, 1.623, 6.977], [10.278, 2.245, 7.422], [0.158, 0.426, 11.875], [8.069, 1.684, 10.833], [3.51, 1.493, 8.17], [5.62, 2.829, 5.53], [5.017, 1.381, 7.636], [8.165, 8.322, 15.573], [6.676, 4.301, 11.429], [8.871, 6.285, 5.872], [3.929, 5.052, 11.312], [0.834, 0.544, 10.39], [7.275, 6.494, 6.213], [9.783, 8.43, 15.799], [10.088, 4.499, 14.613], [2.263, 4.556, 7.468], [8.531, 4.134, 7.797], [6.899, 0.735, 10.298], [10.399, 9.663, 6.734], [6.222, 5.468, 5.458], [3.064, 0.186, 8.979], [6.297, 1.67, 15.247], [7.186, 9.444, 6.794], [4.481, 5.802, 14.955], [4.025, 10.013, 23.784], [4.125, 1.199, 20.177], [9.511, 7.78, 19.696], [9.261, 2.367, 21.782], [7.521, 7.573, 23.738], [7.527, 10.016, 23.786], [5.772, 3.614, 23.366], [5.86, 2.593, 19.735], [7.524, 0.956, 22.261], [8.968, 1.428, 17.743], [7.596, 1.18, 20.097], [4.023, 2.32, 23.733], [0.758, 7.308, 16.459], [4.027, 6.201, 22.26], [9.274, 10.337, 21.972], [2.0, 3.705, 17.845], [4.022, 4.764, 23.792], [6.042, 9.289, 18.736], [2.267, 2.36, 21.781], [0.527, 4.76, 23.796], [9.269, 7.614, 21.781], [5.776, 10.338, 21.969], [7.429, 3.784, 19.593], [1.967, 8.912, 17.186], [6.517, 4.323, 16.486], [2.319, 2.546, 19.528], [7.558, 6.84, 19.947], [0.754, 8.847, 19.6], [5.777, 8.866, 23.358], [5.77, 2.364, 21.778], [3.496, 7.024, 13.731], [7.522, 4.765, 23.796], [9.206, 2.539, 19.57], [0.425, 5.503, 15.578], [0.517, 2.318, 23.737], [9.271, 3.615, 23.371], [5.536, 7.517, 19.602], [5.776, 5.085, 21.976], [2.447, 0.978, 18.295], [7.524, 6.204, 22.266], [0.372, 1.21, 19.942], [3.919, 6.402, 20.226], [2.278, 8.862, 23.359], [0.528, 6.198, 22.264], [7.478, 10.487, 18.013], [7.178, 5.559, 12.321], [2.283, 7.61, 21.774], [7.517, 2.322, 23.739], [4.031, 7.571, 23.732], [9.276, 5.088, 21.984], [2.274, 7.524, 19.603], [4.024, 0.952, 22.259], [0.528, 4.92, 18.444], [0.55, 6.312, 20.155], [3.772, 8.827, 19.434], [0.503, 3.663, 19.956], [0.533, 7.569, 23.73], [3.84, 0.844, 14.1], [2.276, 5.082, 21.974], [9.275, 8.867, 23.364], [8.952, 9.374, 18.702], [5.476, 6.234, 18.137], [0.525, 10.009, 23.789], [2.771, 9.59, 15.427], [4.249, 0.037, 18.507], [9.33, 3.969, 17.886], [2.272, 10.334, 21.97], [0.523, 0.95, 22.263], [2.273, 3.614, 23.366], [4.492, 8.648, 14.17], [5.777, 7.613, 21.774], [8.453, 7.452, 11.935], [4.225, 9.92, 12.468], [7.617, 5.532, 18.011], [5.863, 1.371, 18.116], [10.312, 2.976, 15.107], [8.04, 2.787, 15.997], [3.834, 2.738, 15.813], [1.806, 2.169, 14.602], [1.369, 0.414, 15.646], [0.477, 10.486, 18.035], [2.018, 6.357, 17.909], [6.688, 5.845, 14.727], [7.568, 9.704, 16.182], [4.174, 4.634, 17.111], [1.484, 6.737, 12.357], [2.466, 8.898, 12.667], [4.209, 3.564, 19.147], [4.314, 0.087, 16.411], [2.063, 7.677, 14.994], [7.507, 7.026, 16.329]]}, "structure_after_r2SCAN": {"cell_angstrom": [10.5, 10.5, 29.0], "elements": "O O O O O O Si O O O O Si O Si O O O O O O Si Si O O O Si O O Si Si O O Si O O O Si Si O O O Si O Si O Si O O O O O Si Si Si O O Si Si O Si O Si O Si O O O Si O O O Si O O O Hf O O O Hf Hf Hf O O O Hf Hf O O O O O O O O O O O Hf O O Hf O Hf O Hf O O Hf Hf O O Hf O O Hf Hf Hf O O O O O Hf Hf Hf O O O O O O Hf O O O Hf Hf O O Hf Hf O O Gd Lu Gd O O Gd O Gd O Gd O Lu O Gd O O O O O O", "tags": "10001101011011010100010001101011110100110100101110011000110110110010001012112222121121221212222111111221211221212112211222212111121221121112221211111111111111111111", "positions_angstrom": [[1.06, 1.208, 12.851], [0.661, 9.747, 8.18], [6.392, 0.08, 5.915], [7.056, 6.276, 7.805], [9.125, 0.867, 11.774], [6.658, 4.467, 9.766], [3.548, 4.322, 8.427], [0.048, 9.221, 12.173], [1.014, 5.761, 5.557], [10.435, 7.43, 10.591], [7.79, 7.777, 13.924], [2.032, 4.522, 5.856], [4.3, 6.345, 11.946], [6.517, 9.573, 9.95], [0.21, 8.219, 6.062], [8.762, 2.152, 9.479], [8.786, 9.761, 6.905], [3.622, 5.263, 9.722], [6.623, 9.384, 8.329], [3.448, 2.837, 9.074], [7.683, 5.137, 8.736], [4.66, 1.271, 15.222], [4.848, 4.446, 7.457], [6.923, 8.059, 5.98], [3.56, 4.6, 5.204], [10.325, 6.209, 9.537], [5.05, 3.852, 11.622], [0.083, 6.417, 7.968], [1.655, 10.015, 9.403], [8.781, 2.547, 7.929], [7.605, 8.614, 10.624], [2.533, 4.339, 12.031], [1.261, 8.221, 11.57], [2.011, 8.641, 10.16], [0.452, 0.403, 5.802], [-0.044, 4.701, 12.861], [10.4, 6.648, 6.358], [6.131, 1.59, 6.482], [0.689, 5.025, 10.265], [8.406, 4.637, 14.627], [1.228, 3.154, 5.407], [1.127, 5.129, 11.83], [7.602, 1.926, 7.042], [0.953, 1.858, 6.368], [9.749, 6.416, 17.752], [5.069, 4.354, 5.851], [8.75, 5.849, 9.767], [5.091, 9.34, 10.614], [7.491, 2.864, 11.687], [2.431, 1.623, 6.977], [10.278, 2.245, 7.422], [0.164, 0.362, 11.869], [8.059, 1.605, 10.829], [3.51, 1.493, 8.17], [5.62, 2.829, 5.53], [5.017, 1.381, 7.636], [8.133, 8.224, 15.471], [6.631, 4.201, 11.393], [8.871, 6.285, 5.872], [3.906, 4.944, 11.294], [0.858, 0.498, 10.396], [7.275, 6.494, 6.213], [9.757, 8.292, 15.732], [9.979, 4.422, 14.441], [2.263, 4.556, 7.468], [8.531, 4.134, 7.797], [6.87, 0.634, 10.368], [10.399, 9.663, 6.734], [6.222, 5.468, 5.458], [3.064, 0.186, 8.979], [6.204, 1.473, 14.91], [7.186, 9.444, 6.794], [4.399, 5.722, 14.87], [3.963, 9.709, 23.516], [4.096, 0.917, 19.927], [9.46, 7.521, 19.452], [9.2, 2.062, 21.515], [7.46, 7.269, 23.471], [7.465, 9.711, 23.519], [5.711, 3.31, 23.099], [5.77, 2.35, 19.494], [7.462, 0.651, 21.994], [8.902, 1.221, 17.542], [7.513, 0.916, 19.849], [3.961, 2.016, 23.466], [0.754, 7.139, 16.287], [3.966, 5.896, 21.993], [9.212, 10.032, 21.705], [1.916, 3.43, 17.564], [3.96, 4.459, 23.524], [5.953, 9.069, 18.485], [2.206, 2.056, 21.514], [0.466, 4.456, 23.529], [9.208, 7.31, 21.513], [5.714, 10.033, 21.702], [7.36, 3.509, 19.357], [1.99, 8.722, 16.948], [6.429, 4.159, 16.23], [2.251, 2.299, 19.293], [7.502, 6.588, 19.716], [0.702, 8.546, 19.275], [5.715, 8.561, 23.091], [5.708, 2.059, 21.511], [3.476, 6.937, 13.635], [7.461, 4.461, 23.528], [9.151, 2.312, 19.338], [0.438, 5.312, 15.411], [0.456, 2.014, 23.469], [9.21, 3.311, 23.103], [5.483, 7.307, 19.371], [5.714, 4.78, 21.709], [2.379, 0.737, 18.101], [7.462, 5.899, 21.999], [0.292, 0.951, 19.724], [3.875, 6.142, 19.968], [2.216, 8.558, 23.092], [0.466, 5.893, 21.996], [7.41, 10.303, 17.89], [7.09, 5.457, 12.301], [2.222, 7.305, 21.507], [7.455, 2.018, 23.472], [3.97, 7.267, 23.464], [9.214, 4.784, 21.716], [2.237, 7.261, 19.39], [3.962, 0.647, 21.991], [0.482, 4.672, 18.184], [0.507, 6.04, 19.905], [3.709, 8.576, 19.209], [0.457, 3.408, 19.693], [0.471, 7.264, 23.463], [3.689, 0.719, 13.957], [2.214, 4.778, 21.706], [9.213, 8.562, 23.096], [8.83, 9.125, 18.554], [5.432, 6.042, 17.916], [0.464, 9.705, 23.522], [2.657, 9.487, 15.182], [4.17, -0.22, 18.261], [9.283, 3.73, 17.675], [2.21, 10.03, 21.703], [0.461, 0.646, 21.996], [2.212, 3.31, 23.099], [4.456, 8.558, 14.068], [5.715, 7.308, 21.507], [8.476, 7.306, 11.9], [4.242, 9.846, 12.376], [7.588, 5.307, 17.782], [5.784, 1.16, 17.865], [10.131, 2.859, 14.833], [7.945, 2.556, 15.75], [3.82, 2.59, 15.668], [1.736, 2.136, 14.638], [1.248, 0.279, 15.533], [0.369, 10.255, 17.775], [1.996, 6.116, 17.67], [6.601, 5.763, 14.621], [7.558, 9.64, 16.01], [4.08, 4.492, 16.945], [1.554, 6.674, 12.232], [2.474, 8.863, 12.582], [4.102, 3.326, 18.991], [4.225, -0.069, 16.195], [1.936, 7.573, 14.756], [7.422, 6.946, 16.206]]}, "run_times": ["melt and quench of 2 cells with the learned potential PET-MAD, 64 runs (164 atoms): 1,991 to 5,593 s each on 4 vCPUs (AMD EPYC, Intel Xeon).", "r²SCAN relaxation in VASP, 128 runs (164 atoms): 2,190 to 6,919 s each on 16 vCPUs (AMD EPYC, Intel Xeon).", "a step, with no result as it stopped with an error, 8 runs: 3,705 to 4,633 s each on 16 vCPUs (AMD EPYC, Intel Xeon)."]}